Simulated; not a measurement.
{"formula": "InGaAs2", "space_group": "I-42d", "property": "point defect", "of": {"defect": "Ga vacancy"}, "method": {"name": "r²SCAN+rVV10 supercell at one k-point, searched from several starting structures in PBEsol, corrected for its size, and set against HSE06's band edges", "program": "VASP 6.6.1, with our DFT code for the band edges and the permittivity, and pydefect 0.10.1 for the correction", "known_error": "This sort of defect wasn't checked systematically, but donors' levels deeper than 0.1 eV were 0.4 eV from measured ones on average, and anion vacancies' 0.6 eV; formation energies were 0.5 eV off for Schottky and Frenkel pairs, nearly all in halides, and a like calculation of neutral oxygen vacancies was 0.8 eV off."}, "notes": ["The remaining notes are on the crystal's structure and ground state.", "Only estimates put some other structures of this formula higher, so one may still be lower. They rest partly on a stored DFT result in VASP's r²SCAN+rVV10, shifted by a fit to the scale of our DFT code's r²SCAN+rVV10, and partly on a structure that a learned potential relaxed, and DFT didn't."], "caution": "Some of these results are doubtful; see the notes after them.", "structure": {"cell": {"a": 5.875, "c": 11.654}, "sites": [["In", "4a", 0, 0, 0], ["Ga", "4b", 0, 0, 0.5], ["As", "8d", 0.2757, 0.25, 0.125]], "relaxed_in": "r²SCAN+rVV10", "starting_structure": "a calculated one from the Alexandria database"}, "values": {"host_band_gap_eV": 0.86, "stable_charges": null, "transition_levels": [{"charges": "+1/-1", "above_valence_band_eV": null, "below_conduction_band_eV": null}, {"charges": "-1/-2", "above_valence_band_eV": null, "below_conduction_band_eV": null}, {"charges": "-2/-3", "above_valence_band_eV": 0.71, "below_conduction_band_eV": 0.15}], "formation_energy_with_fermi_level_at_valence_band_top_eV": {"+1": 1.8, "0": 2.64, "-1": null, "-2": 3.58, "-3": 4.29}, "formation_energy_with_fermi_level_in_mid_gap_eV": null, "growth_for_these_energies": {"favours_the_defect": "most", "chemical_potentials_from_elements_at_0_K_eV": {"Ga": -0.88}, "in_equilibrium_with": ["the phases into which the crystal would decompose, in its place", "elemental As", "solid GaAs from the Materials Project"]}, "opposite_growth": {"chemical_potentials_from_elements_at_0_K_eV": {"Ga": -0.16}, "in_equilibrium_with": ["the phases into which the crystal would decompose, in its place", "elemental In", "solid GaAs from the Materials Project", "solid InAs from the Materials Project"], "adds_to_formation_energy_eV": 0.72}, "unpaired_electrons": {"+1": 0, "-1": 0, "-2": 1, "-3": 0}}, "ground_state": {"method": "r²SCAN+rVV10", "program": "our DFT code", "energy_above_hull_meV_per_atom": 8, "magnetic_order": "none"}, "notes_on_the_results": {"notes": ["Charges from +1 to −3 were calculated, in a supercell of 48 atoms whose images lie 11.0 Å apart. There, at one mean-value k-point, away from Γ, VASP relaxed 23 defect structures with PBEsol, and then, with r²SCAN+rVV10, the best at each charge that the defect held. A relaxation stops, often at its first step in the second functional, once it is predicted to gain under 4 meV more in the first or 8 meV in the second, and that gain is counted. One that runs out of steps may have up to 50 meV left. The size correction (after Kumagai and Oba) uses a static permittivity of 13.8 to 13.9 by axis, from our DFT code's perturbation theory with r²SCAN. That functional gives this crystal a direct gap of only 0.53 eV, so the permittivity is a rough one, from a coarse k-mesh that avoids the points of high symmetry.", "Aligned by the mean electrostatic potential, HSE06's valence-band top lies 0.15 eV below r²SCAN+rVV10's, and its conduction-band bottom 0.21 eV above r²SCAN+rVV10's, whose gap is 0.50 eV with the supercell's settings. Unless it is said below, a deep level stays put while those edges move, so its depth changes by that edge's shift.", "At a charge of −2 the hole has a wide orbital made of the band's own states, so that hole's energy is counted from the valence-band top, and moves with it from r²SCAN to HSE06.", "At a charge of −3, its 4 nearest As (at first 2.45 Å away) move about 0.25 Å inwards. At a charge of −2, with one unpaired electron and 35% of the atoms' spin on two As, its 4 nearest As (at first 2.45 Å away) move about 0.3 Å inwards. At a charge of +1, one As atom nearby moves 2.3 Å, into the empty site, and then has 3 As at 2.49 Å.", "These energies put the crystal 8 meV per atom above its competing phases of other formulas, which is within the functional's error, so it is taken as level with them, which narrows the chemical potentials' range or fixes them.", "The following capture's numbers are only for information, and aren't settled, since the energy of one of its two charges isn't. At a charge of −1 the defect can capture an electron from the conduction-band bottom, which frees 0.49 eV. The atoms then move, by 0.9 amu^½ Å in mass-weighted distance, and give 0.08 eV to phonons, so the emission peaks at 0.41 eV. Of that relaxation, 0.03 eV is the correction for the cell's size, mostly for the ions' polarisation beyond it. The motion and its forces are only those within the cell. They relax too little within the cell for the phonons' energy to be told from noise, but by a classical estimate the band is 0.15 eV wide at half its height at 300 K. As it came, that energy is 22 meV, for a Huang–Rhys factor of 3.6, which is only for information. The two states' parabolas cross 0.54 eV up, which is the classical barrier to capture without light. Any error in HSE06's gap passes into these energies. This capture is at the level (−1/−2), 0.37 eV above the valence-band top and 0.49 eV below the conduction-band bottom. That isn't among the levels above, since the state at a charge of −1 misses being stable by 0.23 eV where it comes nearest. In that state, its 4 nearest As (at first 2.45 Å away) move about 0.3 Å inwards.", "At a charge of −1 or above, the vacancy's holes can bond the anions around it in many ways. So further starting structures brought those anions together, or moved one towards the empty site. The most promising new structures, if any, were also relaxed in r²SCAN+rVV10, and count where it finds them clearly lower. A still lower one isn't ruled out. That near the conduction-band bottom, and at so high a charge, (−2/−3) may not lie in the gap at all, given the error of the correction for the cell's size.", "The closed shell at a charge of −1 came out unstable beside a stable open one, from whose structure it wasn't started. So a lower form or spin of it may have been missed, and its energy and levels aren't settled. That charge may be the lowest in mid-gap, so the energy there isn't settled.", "These numbers aren't settled, and are only for information. The charges that came out stable are +1, −2 and −3. With the Fermi level at the valence-band top, the formation energy came out at 3.21 eV at a charge of −1. Counted from the valence-band top, the runs put the level (+1/−2) at 0.60 eV. In mid-gap the formation energy came out at 2.23 eV.", "The size correction reaches 1.6 eV, so the energy at a charge of −3 is less sure. At a charge of +1 it has in effect become As on Ga's site beside a vacancy of As. No barrier to that change was calculated, so a plain vacancy may persist, with other levels. Only the nearest neighbours are listed, so longer bonds may be left out.", "The remaining notes are on the crystal's structure and ground state.", "At its size, the gap in r²SCAN+rVV10 is typically 20 to 40% too narrow, by our tests, and can be under half the real one."]}, "run_times": {"this_property": ["Our DFT code, r²SCAN single point, 2 runs (8 atoms): 7 s (75 k-points) and 13 s (200 k-points) on 4 vCPUs (AMD EPYC).", "Our DFT code, r²SCAN single point with band energies, 3 runs (8 atoms): from 10 s (5×5×5 k-mesh, bands at 4 k-points) to 21 s (147 k-points, bands at 70 k-points) on 4 vCPUs (AMD EPYC), summing to 42 s.", "Our DFT code, HSE06 single point (8 atoms, 75 k-points): 31 s on 16 vCPUs (AMD EPYC).", "Our DFT code, r²SCAN DFPT permittivity and Born charges with their ground state (8 atoms, 75 k-points): 9.6 min on 4 vCPUs (AMD EPYC).", "Our DFT code, r²SCAN DFPT Γ-point phonons with their ground state (8 atoms, 75 k-points): 8.4 min on 16 vCPUs (AMD EPYC).", "pydefect, finite-size charge corrections, 27 runs: 1 to 3 s each on 4 vCPUs (AMD EPYC), summing to 58 s.", "Its runs, timed or not, include those on the perfect crystal, and any on an element, but not those behind its hull of competing phases."]}}